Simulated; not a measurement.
{"formula": "Ca3Mg4Zn4", "space_group": "Immm", "property": "electric field gradients and quadrupole couplings", "method": {"name": "r²SCAN", "program": "dft", "known_error": "In our tests on 74 crystals, 83 quadrupole couplings of various elements lay typically 10% from the measured ones, and within 25% four times in five, though small ones can be far off."}, "notes": ["The gradients are for atoms at rest. Vzz is the tensor's principal value of largest size. A coupling is the size of eQVzz/h, for the isotope's tabulated quadrupole moment Q (Stone, IAEA, INDC(NDS)-0833, 2021). A site's number counts its element's sites in the structure's order."], "caution": "Some of these results are doubtful; see the notes after them.", "values": {"sites": {"Ca1": {"Vzz_1e21_V_per_m2": 0.58, "asymmetry": 0.49, "isotope": "43Ca", "quadrupole_coupling_size_MHz": 0.569, "highest_NQR_line_MHz": 0.119}, "Ca2": {"Vzz_1e21_V_per_m2": 1.83, "asymmetry": 0.02, "isotope": "43Ca", "quadrupole_coupling_size_MHz": 1.8, "highest_NQR_line_MHz": 0.386}, "Mg": {"Vzz_1e21_V_per_m2": -0.74, "asymmetry": 0.0, "isotope": "25Mg", "quadrupole_coupling_size_MHz": 3.57, "highest_NQR_line_MHz": 1.07}, "Zn1": {"Vzz_1e21_V_per_m2": 3.44, "asymmetry": 0.07, "Vzz_axis": "along a", "isotope": "67Zn", "quadrupole_coupling_size_MHz": 10.1, "highest_NQR_line_MHz": 3.04}, "Zn2": {"Vzz_1e21_V_per_m2": 2.38, "asymmetry": 0.66, "Vzz_axis": "along c", "isotope": "67Zn", "quadrupole_coupling_size_MHz": 7.02, "highest_NQR_line_MHz": 1.96}}}, "structure": {"cell": {"a": 4.403, "b": 7.856, "c": 15.039}, "sites": [["Ca", "2a", 0, 0, 0], ["Ca", "4j", 0.5, 0, 0.3777], ["Mg", "8l", 0, 0.3077, 0.3263], ["Zn", "4h", 0, 0.1694, 0.5], ["Zn", "4i", 0, 0, 0.2241]], "relaxed_in": "r²SCAN", "starting_structure": "a calculated one from the Alexandria database"}, "ground_state": {"method": "r²SCAN", "program": "dft", "energy_above_hull_meV_per_atom": 44, "magnetic_order": "none"}, "notes_on_the_results": {"notes": ["At Zn2, a coarser mesh of k-points changes the gradient by 10%.", "At Ca1, Ca2 and Mg, a coarser mesh of k-points may change the gradient by up to a quarter, or by 0.04 × 10²¹ V/m² where it is small."]}, "run_times": {"this_property": ["r²SCAN single point with electric field gradients, 2 runs (11 atoms): 9 s (384 k-points) and 19 s (960 k-points) on 16 vCPUs (Intel Xeon)."]}}